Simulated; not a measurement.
{"formula": "C22H10Cl4N2", "space_group": "P-1", "property": "refractive index and optical absorption", "method": {"name": "r²SCAN+rVV10 by independent particles, moved to HSE06's gap, without excitons, local fields, phonons or spin–orbit coupling", "program": "dft", "known_error": "In our tests on three crystals of molecules or rare-gas atoms the refractive index was 6 to 9% too high, partly because their relaxed cells are denser than the measured ones."}, "notes": ["Local fields, which are strong in a molecule or a molecular ion, would lower the index most along its bonds, and can halve the birefringence.", "The onsets rest on HSE06's gap, which is too narrow in such crystals, and leave out excitons, which lower a real edge and so take back much of that error, or reverse it. In our two tests, that gap lay 0.3 and 0.4 eV above the measured edge of absorption."], "caution": "The crystal's structure or ground state is in some doubt; see the notes after the results.", "structure": {"cell": {"a": 7.146, "b": 8.536, "c": 8.716, "alpha": 66.1, "beta": 70.74, "gamma": 75.93}, "sites": [["C", "2i", -0.0023, 0.4512, 0.1759], ["C", "2i", -0.0027, 0.3963, 0.3529], ["C", "2i", 0.0845, 0.383, 0.9117], ["C", "2i", 0.0845, 0.3315, 0.0857], ["C", "2i", 0.0825, 0.2346, 0.4356], ["C", "2i", 0.1713, 0.1645, 0.1757], ["C", "2i", 0.1724, 0.1182, 0.3452], ["C", "2i", 0.3342, 0.8467, 0.8654], ["C", "2i", 0.4167, 0.6716, 0.9331], ["C", "2i", 0.4289, 0.5992, 0.1063], ["C", "2i", 0.4884, 0.5716, 0.8262], ["H", "2i", 0.0748, 0.5142, 0.5789], ["H", "2i", 0.0841, 0.1934, 0.5704], ["H", "2i", 0.1498, 0.292, 0.844], ["H", "2i", 0.2374, 0.076, 0.1056], ["H", "2i", 0.2415, 0.9916, 0.4131], ["N", "2i", 0.2683, 0.9897, 0.81], ["Cl", "2i", 0.3414, 0.724, 0.2326], ["Cl", "2i", 0.4743, 0.6612, 0.6158]], "relaxed_in": "r²SCAN+rVV10", "starting_structure": "a measured one from the Crystallography Open Database"}, "values": {"refractive_index_at_long_wavelengths": 1.98, "electronic_permittivity": 3.99, "refractive_index_at_589_nm": 2.44, "refractive_index_at_589_nm_by_polarisation": {"at 42° from c": 2.14, "at 18° from b": 2.27, "at 30° from a": 2.84}, "birefringence_at_long_wavelengths": 0.614, "birefringence_at_589_nm": 0.702, "abbe_number": null, "onset_of_direct_absorption_at_1_per_μm_eV": 2.03, "onset_above_band_gap_eV": 0.02, "onset_of_direct_absorption_at_10_per_μm_eV": 2.15, "direct_absorption_at_589_nm_per_μm": 6.8, "efficiency_of_an_ideal_solar_cell_0.5_μm_thick_by_direct_absorption_percent": 16.9}, "ground_state": {"method": "r²SCAN+rVV10", "program": "dft", "energy_above_hull_meV_per_atom": 347, "magnetic_order": "none"}, "notes_on_the_results": {"notes": ["Every transition is moved up by 0.54 eV, which makes the least direct gap 2.03 eV, as in HSE06. That is also its band gap, to within 0.02 eV.", "The transition across r²SCAN+rVV10's least direct gap, at Γ, is weak: its Kane energy 2|p|²/m is 0.32 eV, as a mean over polarisations. The first transition at that point whose mean Kane energy is 1 eV or more lies 2.11 eV higher.", "Some polarisation reaches 1 per μm at 2.03 eV, and each has done so by 2.97 eV. But they don't all reach it at once until 3.32 eV.", "Up to 9 eV, the mean ε₂, smoothed by 0.1 eV, has 8 peaks, of which the lowest in energy and the most prominent are 1.5 at 2.2 eV, 6.9 at 4.3 eV, 2.0 at 6.1 eV and 2.4 at 8.8 eV.", "Light of 589 nm lies above the direct gap, so the index there is the real part of a complex one, which we haven't tested and which can change fast with the wavelength. The mean index doesn't rise from 656 nm to 486, where it is 2.19 and 1.96, so it has no Abbe number.", "The mean indices, the absorption, its onsets and the efficiency are from n and k averaged over the three principal polarisations, whose permittivities are the eigenvalues of the complex tensor. The electronic permittivity is the mean of those eigenvalues in the static limit, and so needn't be the mean index squared. At 589 nm the three polarisations have indices of 2.16, 2.40 and 2.76, and coefficients 4πk/λ of 0.23, 1.6 and 19 per μm. The principal polarisations aren't all linear here, so their indices differ from those of linear ones, which give the birefringence. The onsets that are given for single polarisations are for linear ones, which needn't be these. Where the polarisations differ much, a real film or powder can be far from their mean, depending on its grains' size and orientation.", "Sunlight (AM1.5G) offers 14.3 mA/cm² above the band gap of 2.01 eV, of which a film 500 nm thick on a mirror, with no reflection at its front, absorbs 10.8. With only the radiative loss of a perfect absorber with that gap, a film's efficiency would be 16.9%.", "The remaining notes are on the crystal's structure and ground state.", "In our tests on crystals of molecules, so narrow a gap in r²SCAN+rVV10 was typically 25 to 40% narrower than HSE06's, which may itself be too narrow."]}, "run_times": {"this_property": ["HSE06 single point with band energies (38 atoms, 36 k-points, bands at 6 k-points): 32 s on 32 vCPUs (AMD EPYC).", "r²SCAN+rVV10 single point with independent-particle optics (38 atoms, 36 k-points, 171 bands, k·p interpolation between the k-points): 25 s on 16 vCPUs (AMD EPYC).", "r²SCAN+rVV10 single point with independent-particle optics (38 atoms, 36 k-points, 1 k-point for the optics, 48 empty bands): 19 s on 16 vCPUs (AMD EPYC).", "Together these used 29 vCPU-minutes."]}}